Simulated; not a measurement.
{"formula": "Hf6MnIr5", "space_group": "Immm", "property": "optical response and colour of a metal", "method": {"name": "r²SCAN", "program": "dft", "known_error": "In our tests on 21 metals, its reflectance near 633 nm missed the measured one by 4 percentage points in the median, but by 19 to 28 in copper, TiN and AuAl₂, and in an earlier test by 38 in VN."}, "notes": ["The spectrum is that of independent particles, without local fields or spin–orbit coupling. The free electrons' damping isn't calculated, but taken as 0.1 eV. The transitions between bands are smeared by 0.1 eV, and their lifetimes, which would smooth peaks and dips, are left out.", "A reflectance is a flat surface's at normal incidence, and the colour is that of its mirror reflection in daylight. They and ε are means over polarisations. The film is free-standing and has that mean ε, and the sunlight is AM1.5G. The sphere is far smaller than the wavelength, and a value for a range is a mean over photon energy. The dip is the lowest clear local minimum from 390 to 750 nm, and its place is only rough.", "The lowest plasmon is taken as the first energy at which ε₁ rises through zero with an ε₂ under 2, or under 5 if that zero is sharp. The strongest peak of energy loss can lie far higher. Over 8 eV ε₁ often grazes zero, so the plasmon can be many eV wide, and another zero could have counted. Its energy hasn't been tested against measurement."], "values": {"unscreened_plasma_energy_of_free_electrons_eV": 3.37, "least_unscreened_plasma_energy_over_polarisations_eV": 3.22, "polarisation_of_plasmon_and_onset": "along b", "lowest_plasmon_eV": 15.8, "interband_onset_eV": null, "reflectance_percent": {"450 nm": 43, "550 nm": 45, "633 nm": 51, "650 nm": 52}, "permittivity_at_633_nm": {"ε1": -0.52, "ε2": 16}, "dip_in_reflectance": {"wavelength_nm": 480, "reflectance_percent": 42}, "interband_ε2": {"0.5 eV": 95, "0.75 eV": 73, "1 eV": 39, "1.25 eV": 24, "1.5 eV": 20, "2 eV": 15, "3 eV": 15, "5 eV": 14}, "plasmonic_quality_−ε1/ε2_at_633_nm": 0.03, "colour_CIELAB": {"L*": 73, "a*": 4, "b*": 3, "C*": 5}, "sunlight_absorbed_by_an_opaque_piece_percent": 43, "daylight_through_a_10_nm_film_percent": 31, "width_of_hyperbolic_range_eV": 0.0, "absorption_of_a_small_sphere_in_water_um2_per_um3": {"400 to 700 nm": 14, "700 to 1350 nm": 5.9}, "mean_interband_ε2_from_800_to_2500_nm": 48}, "structure": {"cell": {"a": 4.596, "b": 6.392, "c": 14.056}, "sites": [["Hf", "4g", 0, 0.2502, 0], ["Hf", "8l", 0, 0.2477, 0.337], ["Mn", "2b", 0, 0.5, 0.5], ["Ir", "2c", 0.5, 0.5, 0], ["Ir", "4i", 0, 0, 0.1583], ["Ir", "4j", 0.5, 0, 0.318]], "relaxed_in": "r²SCAN", "starting_structure": "a calculated one from the Alexandria database"}, "ground_state": {"method": "r²SCAN", "program": "dft", "energy_above_hull_meV_per_atom": 85, "magnetic_order": "none"}, "notes_on_the_results": {"notes": ["The free electrons' plasma energy is 3.37 eV (3.2 along a, 3.6 along b and 3.3 along c). The plasmon is given for light polarised along b, where the crystal conducts best. That polarisation's ε₁ first rises through zero at 1.43 eV, but with an ε₂ of 20 that is too damped to count as a plasmon. The lowest zero that is sharp, or has little loss, is the plasmon at 15.80 eV.", "For light polarised along b, the ε₂ of the transitions between bands is already over 1 at 0.3 eV, the lowest energy that is looked at, so no onset is given. A clear window, in which it stays under 1 just above the plasmon, is looked for only where the plasmon lies under 5 eV.", "At 633 nm, by axis, ε is −0.33 + 17i along a, 2.1 + 17i along b and −3.3 + 14i along c. Depending on the polarisation, it reflects 51% along a, 49% along b and 54% along c, a contrast of 4 points by the unrounded values.", "The absorption of a small sphere of it in water has no strong, clear peak between 0.5 and 5 eV, but rises to 37 μm² per μm³ by 5 eV. The sphere's plasmon needs ε₁ near −3.5 and a small ε₂.", "From 1.43 eV to 2.15 eV, ε₁ is negative for one polarisation and positive for another, and that is the widest of several such stretches. But to count as hyperbolic it has to be larger in size than ε₂ in both, and no such range is 0.05 eV wide. Within that stretch it comes nearest at 2.02 eV, where ε is −0.51 + 16i along a, 2.6 + 17i along b and −2.2 + 13i along c."]}, "run_times": {"this_property": ["r²SCAN single point with independent-particle optics (12 atoms, 320 k-points, 160-point k-mesh for the optics, 252 bands, k·p interpolation between the k-points): 7.2 min on 4 vCPUs (Intel Xeon)."]}}